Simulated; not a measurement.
{"film": "amorphous In–Ga–Zn oxide (In:Ga:Zn = 3:1:1)", "defect": "one H in an oxygen vacancy", "method": "Plane-wave PAW DFT in VASP 6.6.1, with the potentials In_d, Ga_d_GW, Zn, O and H, at 450 eV, in a periodic amorphous cell of about 72 metal atoms, made self-consistent at the one k-point (¼, ¼, ¼). Each run begins with a rough one in PBEsol, which in a charged cell gives a BRMIX warning, as it starts from neutral atoms. Every run is a single point at a structure that r²SCAN relaxed in our DFT code, in a cell that a learned potential had quenched. A defect's structure is a minimum from a search about one site. It needn't be the lowest there, nor its charge the stable one. The cell has one defect for about 100 O, and a uniform background cancels any charge. Its O are matched to the perfect film's by the least movement, which also names any vacant site, and a distance from the defect is from the nearest of that site and its H. r²SCAN and LAK are meta-GGAs, and HSE06 is a screened hybrid. A hyperfine coupling, as ESR or ENDOR sees it, is between the cell's one unpaired electron and a nucleus, with the atoms at rest, scalar relativity and no spin–orbit coupling. It has an isotropic (Fermi contact) part and a dipolar one, and its principal values include both. The core's polarisation is included for O, and left out for the metals. The nuclear g-factors are 5.586 for ¹H, −0.758 for ¹⁷O, 1.231 for ¹¹⁵In, 1.344 for ⁶⁹Ga and 0.350 for ⁶⁷Zn, from PySCF's table. An atom's spin is that within its own sphere, so the atoms' spins add up to less than one, and H's small sphere holds only about 37% of a neutral H atom's. The spread is the share of the atoms over which the spin lies, by the participation ratio of their spins' sizes. The pattern's standard deviation is that in field of all the ESR lines together, resolved splittings included, from the couplings of all the cell's In, Ga and H, taken as those isotopes, over all directions, at a g of 2 and in a much greater field. It isn't one line's width, and where one nucleus gives most of it, ESR may see separate lines. In, Ga and Zn count as bonded to O within 2.65, 2.35 and 2.5 Å, and to H within 2.45, 2.2 and 2.25, and H to O within 1.3.", "film's_making": "The film is modelled by 8 cubic, periodic and stoichiometric cells of 168 atoms, with no surface and no hydrogen of their own. A learned potential cooled each from a melt, at 10 K/ps from 1,900 to 700 K, at no pressure. r²SCAN relaxed the cells to zero pressure, though a cube keeps a shear stress of about 1 GPa, and aged them: it put a vacancy (neutral, and +2) or a proton at each O, or a hydride beside each metal atom, relaxed, undid that and relaxed again, and kept any form that was over 0.04 eV lower with no O–O or metal–metal bond. A wider search can still find lower ones. A sputtered or ALD film isn't made so, and its structure may differ.", "known_errors": "Such a form is almost never the stable one, and many sites have none. Of about 2,100, 99% lay over the mean of the two neighbouring charges in HSE06, and a neutral H atom by 1.7 to 3.2 eV. In eight small radicals in r²SCAN, each element's largest principal values were on average within 3% of those of PySCF with all electrons. In another, whose spin lies in a p orbital of O, r²SCAN's isotropic part there was 50% too large, and HSE06's 4%. At a Zn with spin in its d shell, the core's term that is left out can exceed the isotropic coupling. In six defects' cells in r²SCAN, four k-points moved the largest isotropic coupling by at most 3%, though in three the gap closed, so a larger cell, which wasn't tried, might not hold the electron so. LAK's and HSE06's values are at r²SCAN's structure, and would differ at their own. No second code has repeated a film.", "lab_check": "Against the largest principal values at ten nuclei, of interstitial Zn in ZnSe, H in CaF₂, muonium in MgO and the radicals ZnH, GaO and InO, HSE06's median miss was 5%, with eight within 30%, which passes our bars of 15% and three quarters. r²SCAN's was 5%, and LAK's 6%. But the only Ga and In among them, in GaO and InO, were 46 and 68% too small in HSE06, 30 and 44% in r²SCAN, and 10 and 12% in LAK. We found no measured coupling of a vacancy, or in a film.", "series": "Hyperfine couplings: single H atoms in oxygen vacancies in amorphous In–Ga–Zn oxide (In:Ga:Zn = 3:1:1)", "cell": {"name": "cell 1, site 124", "atoms_with_no_defect": "In42 Ga14 Zn14 O98", "side_Å": 13.01, "film's_density_g/cm³": 6.27}, "charge": "0", "hydrogen_is": "H on metal", "metals_about_the_vacant_site_in_the_perfect_film": "In3", "atoms_within_4_Å_of_the_defect_or_described_below,_by_their_numbers_in_this_cell,_xyz_in_Å": "the vacant site: 0.20 0.83 -0.92; H 167: 0.00 0.00 0.00; Zn 59: -0.99 -1.37 -0.36; In 25: 1.47 0.67 -2.30; In 7: 1.59 0.17 1.03; In 21: -1.54 1.19 -2.05; O 105: 1.55 2.20 0.87; O 70: -0.02 -2.05 -1.83; O 78: 2.86 -0.13 -0.78; O 156: 0.36 0.09 2.86; O 76: -2.55 -0.55 -1.22; O 159: -0.97 -2.54 1.20; O 165: 2.05 -1.93 1.53; O 146: -1.20 -0.28 -3.59; O 141: -1.27 2.98 0.98; O 119: -2.73 -0.12 1.71; O 162: 2.81 2.37 -2.07; In 28: -1.38 -1.21 2.83; O 106: 1.75 -0.94 -3.62; In 24: 2.52 3.57 -0.29; O 121: 1.43 1.71 -4.24; O 158: -1.63 2.70 -3.52; In 22: -3.07 1.98 1.04; O 113: -3.29 2.29 -1.34; Ga 45: 0.04 -1.80 -3.69; Zn 61: -3.83 -1.12 0.12", "electrons": "one more than O²⁻, OH⁻, H⁻ and H₂ need", "energy_over_the_mean_of_the_two_neighbouring_charges'_forms_in_HSE06_in_dft,_which_is_positive_if_this_form_is_never_the_stable_one_eV": 1.14, "spin's_spread": {"r²SCAN": 0.048, "LAK": 0.046, "HSE06": 0.042}, "atom_with_the_most_spin_in_its_sphere": {"r²SCAN": "In 25", "LAK": "In 25", "HSE06": "In 25"}, "nuclei,_which_are_any_H_and_the_atoms_with_the_most_spin_or_contact_density": [{"nucleus": "¹H of atom 167", "neighbours_(and_how_many_O_each_metal_has)": "Zn at 1.73 Å (3 O), In at 1.90 Å (5 O); nearest O at 2.74 and 2.83 Å", "spin_in_s,_p_and_d": {"r²SCAN": "0.031 0.001 0.000", "LAK": "0.030 0.001 0.000", "HSE06": "0.029 0.001 0.000"}, "isotropic_coupling_MHz": {"r²SCAN": 124, "LAK": 117, "HSE06": 111}, "principal_values_MHz": {"r²SCAN": [120, 122, 130], "LAK": [113, 115, 123], "HSE06": [107, 109, 118]}}, {"nucleus": "¹¹⁵In of atom 25", "neighbours": "O at 2.10, 2.18, 2.21 and 2.21 Å; nearest metal In at 3.06 Å", "from_the_defect_Å": 1.88, "in_the_perfect_film": "O at 2.06, 2.07, 2.18, 2.18 and 2.18 Å; nearest metal In at 3.11 Å", "moved_from_there_Å": 0.19, "spin_in_s,_p_and_d": {"r²SCAN": "0.084 0.080 0.005", "LAK": "0.088 0.089 0.003", "HSE06": "0.096 0.080 0.007"}, "isotropic_coupling_MHz": {"r²SCAN": 2537, "LAK": 2516, "HSE06": 2673}, "principal_values_MHz": {"r²SCAN": [2456, 2457, 2699], "LAK": [2429, 2430, 2689], "HSE06": [2586, 2587, 2844]}}, {"nucleus": "¹¹⁵In of atom 21", "neighbours": "O at 2.11, 2.15, 2.18 and 2.19 Å; nearest metal Zn at 2.96 Å", "from_the_defect_Å": 2.11, "in_the_perfect_film": "O at 2.06, 2.14, 2.15, 2.15 and 2.19 Å; nearest metal Zn at 2.98 Å", "moved_from_there_Å": 0.18, "spin_in_s,_p_and_d": {"r²SCAN": "0.056 0.064 0.008", "LAK": "0.059 0.071 0.006", "HSE06": "0.065 0.064 0.009"}, "isotropic_coupling_MHz": {"r²SCAN": 1698, "LAK": 1675, "HSE06": 1781}, "principal_values_MHz": {"r²SCAN": [1627, 1630, 1836], "LAK": [1599, 1602, 1823], "HSE06": [1705, 1709, 1929]}}, {"nucleus": "¹⁷O of atom 146", "neighbours_(and_how_many_O_each_metal_has)": "Ga at 1.97 Å (5 O), Zn at 1.98 Å (4 O), Zn at 2.10 Å (5 O), In at 2.15 Å (4 O)", "from_the_defect_Å": 3.22, "in_the_perfect_film": "Ga at 1.94 Å (5 O), Zn at 1.98 Å (4 O), Zn at 2.14 Å (5 O), In at 2.15 Å (5 O)", "moved_from_there_Å": 0.05, "spin_in_s,_p_and_d": {"r²SCAN": "0.004 0.083 0.000", "LAK": "0.004 0.081 0.000", "HSE06": "0.004 0.079 0.000"}, "isotropic_coupling_MHz": {"r²SCAN": -33.3, "LAK": -37.4, "HSE06": -33.3}, "principal_values_MHz": {"r²SCAN": [-17.1, -17.2, -65.6], "LAK": [-22.4, -22.6, -67.2], "HSE06": [-17.6, -17.8, -64.5]}}, {"nucleus": "¹⁷O of atom 158", "neighbours_(and_how_many_O_each_metal_has)": "In at 2.05 Å (5 O), In at 2.11 Å (4 O), In at 2.13 Å (5 O)", "from_the_defect_Å": 3.69, "in_the_perfect_film": "In at 2.06 Å (5 O), In at 2.12 Å (5 O), In at 2.14 Å (5 O)", "moved_from_there_Å": 0.17, "spin_in_s,_p_and_d": {"r²SCAN": "0.003 0.046 0.000", "LAK": "0.003 0.050 0.000", "HSE06": "0.003 0.045 0.000"}, "isotropic_coupling_MHz": {"r²SCAN": -25.4, "LAK": -27.6, "HSE06": -24.5}, "principal_values_MHz": {"r²SCAN": [-16.2, -16.4, -43.6], "LAK": [-18.5, -18.6, -45.8], "HSE06": [-15.4, -15.7, -42.5]}}, {"nucleus": "¹¹⁵In of atom 7", "neighbours": "O at 2.04, 2.21, 2.21, 2.23 and 2.29 Å; H at 1.90 Å; nearest metal In at 3.02 Å", "from_the_defect_Å": 1.9, "in_the_perfect_film": "O at 2.05, 2.17, 2.19, 2.22, 2.24 and 2.62 Å; nearest metal In at 3.10 Å", "moved_from_there_Å": 0.31, "spin_in_s,_p_and_d": {"r²SCAN": "0.006 0.009 0.004", "LAK": "0.006 0.009 0.003", "HSE06": "0.006 0.008 0.004"}, "isotropic_coupling_MHz": {"r²SCAN": 163, "LAK": 158, "HSE06": 156}, "principal_values_MHz": {"r²SCAN": [151, 152, 185], "LAK": [146, 147, 180], "HSE06": [145, 146, 178]}}, {"nucleus": "⁶⁷Zn of atom 59", "neighbours": "O at 1.88, 1.95 and 1.96 Å; H at 1.73 Å; nearest metal Zn at 2.89 Å", "from_the_defect_Å": 1.73, "in_the_perfect_film": "O at 1.88, 1.93, 1.99 and 2.09 Å; nearest metal Zn at 2.74 Å", "moved_from_there_Å": 0.87, "spin_in_s,_p_and_d": {"r²SCAN": "0.002 0.006 0.006", "LAK": "0.002 0.006 0.006", "HSE06": "0.002 0.006 0.004"}, "isotropic_coupling_MHz": {"r²SCAN": 8.4, "LAK": 8.7, "HSE06": 8.8}, "principal_values_MHz": {"r²SCAN": [6.0, 7.4, 11.9], "LAK": [6.4, 7.8, 12.0], "HSE06": [6.8, 7.9, 11.8]}}], "ESR_pattern's_standard_deviation_mT": {"whole": {"r²SCAN": 314.1, "LAK": 311.0, "HSE06": 330.4}, "without_the_nucleus_that_adds_most": {"r²SCAN": 175.3, "LAK": 173.0, "HSE06": 183.8}}, "run_times": ["r²SCAN single point with spin, and hyperfine couplings, in VASP (168 atoms): 2,486 s on 16 vCPUs (Intel Xeon).", "LAK single point with spin, and hyperfine couplings, in VASP (168 atoms): 1,348 s on 16 vCPUs (Intel Xeon).", "HSE06 single point with spin, and hyperfine couplings, in VASP (168 atoms): 3,604 s on 32 vCPUs (AMD EPYC)."]}